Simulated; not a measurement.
{"material": "amorphous CaO on GaSb", "family": "amorphous insulators on silicon, germanium and other cubic channels", "design": {"channel": "GaSb", "host": "Ca", "guest": null, "share": 0.1, "nitrogen": 0}, "what": "one periodic stack of amorphous CaO and GaSb(001), with two interfaces", "formula": "Ca84Ga48O96Sb40", "method": "A stack is periodic, with two abrupt interfaces on GaSb(001), and has no native oxide, interlayer, hydrogen or fixed charge. Both of the channel's faces end in Ga. The insulator has just enough extra anions to take the electrons of the faces' cut bonds. The insulator was melted and quenched between the faces by the learned potential PET-MAD, with every mass set to 25 u, under restraints that keep the channel whole, its back bonds free of anions, the anions apart and the film unpolarised. Then r²SCAN relaxed it for up to about eight steps at one k-point, with the channel's inner planes held, and lined up the two sides by the potentials at their atoms. The insulator's edges are medians over 6 cells of the glass alone, which PET-MAD quenched and r²SCAN relaxed. They are from PBE0 with 1/ε∞ of exact exchange, in one snapshot of PET-MAD's zero-point and 300 K vibrations. The channel's edges are HSE06's at r²SCAN's lattice, with the valence edge raised as spin–orbit coupling raises r²SCAN's. The code is our DFT code, but for the channel's lattice and spin–orbit shift and the glass's ε∞, which are VASP's.", "check_against_measurements": {"summary": "This method failed its check, against internal photoemission from one group on 12 channels and photoemission from seven groups on silicon. Between channels, a change in the insulator's conduction edge over the channel's valence edge was 0.68 eV off (root mean square), where 0.5 was allowed and predicting no change gives 0.70. A change of insulator was 0.69 eV off for electrons, against 0.64, and 0.87 for holes, against 0.92. Without silica, both were about twice as far off as predicting no change. Against internal photoemission, the conduction edges of insulators other than silica lay 0.5 eV too low on silicon, on average, and 0.5 eV too high on germanium. Barriers for holes were 0.7 eV too high on average, and Al₂O₃'s and HfO₂'s on silicon 0.9 to 2.3 eV too high. Nine of the alloy channels weren't compared, SiGe among them. The channel's gap, which the barrier for electrons subtracts, is unchecked, as are the density, the permittivity and the bonds.", "properties": {}}, "caveats": ["The potential feels no long-range field, and it sets where the ions near the interface end up, and so the interface's dipole. Melting eight pairs again in r²SCAN moved their mean barriers by up to 0.7 eV, and the standard errors leave that out.", "A stack has a gap if r²SCAN gives it over 0.3 eV at its one k-point. The others are averaged in, and the mean is unsound if they are the majority.", "By our own rule, a cell is partly crystallised if its cations' strongest Bragg peak is over half a perfect crystal's. Glassy ones have 0.15 to 0.4 of it, and some lie between.", "The hybrid's gaps of these glasses can miss those of real films by about 2 eV either way. Silica's is 9.9 eV against a measured 8.9 (Afanas'ev and Stesmans, 2000)."], "this_stack": {"electron_barrier_ev": 1.67, "hole_barrier_ev": 2.581, "r2scan_gap_at_one_k_point_ev": 1.033}, "mean_of_all_stacks": {"electron_barrier_ev": 1.377, "hole_barrier_ev": 2.875, "percent_with_a_gap": 100.0}, "partly_crystallised": false, "strongest_bragg_peak_of_the_cations": 0.191, "mean_atom_of_the_channel_faces": {"bonds_to_insulator_anions": 2.062, "bonds_to_insulator_cations": 0.062, "bonds_along_the_face": 0.0, "share_with_under_four_bonds": 0.0}, "largest_force_left_ev_angstrom": 0.263, "quench_ps": 13.8, "structure_from_learned_potential": {"lattice_angstrom": [[12.272, 0.0, 0.0], [0.0, 12.272, 0.0], [0.0, 0.0, 39.679]], "sites_fractional": [["Ga", 0.0357, 0.0417, 0.3909], ["Ga", 0.2208, 0.2522, 0.3859], ["Ga", 0.9817, 0.4645, 0.3896], ["Ga", 0.2685, 0.7907, 0.3957], ["Ga", 0.461, 0.9903, 0.3915], ["Ga", 0.771, 0.2662, 0.3837], ["Ga", 0.5226, 0.5417, 0.3848], ["Ga", 0.7243, 0.7214, 0.3901], ["Sb", 0.1215, 0.3844, 0.3451], ["Sb", 0.3653, 0.1298, 0.3496], ["Sb", 0.1271, 0.8844, 0.353], ["Sb", 0.3716, 0.6451, 0.35], ["Sb", 0.6226, 0.3797, 0.3499], ["Sb", 0.8824, 0.1264, 0.3459], ["Sb", 0.6183, 0.8801, 0.3531], ["Sb", 0.8717, 0.6185, 0.3515], ["Ga", 0.0026, 0.252, 0.3077], ["Ga", 0.248, 0.0009, 0.3098], ["Ga", 0.9976, 0.7503, 0.3123], ["Ga", 0.2567, 0.5089, 0.3098], ["Ga", 0.4988, 0.25, 0.3105], ["Ga", 0.7481, 0.9981, 0.3107], ["Ga", 0.5028, 0.7562, 0.3101], ["Ga", 0.7511, 0.4995, 0.3098], ["Sb", 0.125, 0.125, 0.2706], ["Sb", 0.375, 0.375, 0.2706], ["Sb", 0.125, 0.625, 0.2706], ["Sb", 0.375, 0.875, 0.2706], ["Sb", 0.625, 0.125, 0.2706], ["Sb", 0.875, 0.375, 0.2706], ["Sb", 0.625, 0.625, 0.2706], ["Sb", 0.875, 0.875, 0.2706], ["Ga", 0.0, 0.0, 0.232], ["Ga", 0.25, 0.25, 0.232], ["Ga", 0.0, 0.5, 0.232], ["Ga", 0.25, 0.75, 0.232], ["Ga", 0.5, 0.0, 0.232], ["Ga", 0.75, 0.25, 0.232], ["Ga", 0.5, 0.5, 0.232], ["Ga", 0.75, 0.75, 0.232], ["Sb", 0.125, 0.375, 0.1933], ["Sb", 0.375, 0.125, 0.1933], ["Sb", 0.125, 0.875, 0.1933], ["Sb", 0.375, 0.625, 0.1933], ["Sb", 0.625, 0.375, 0.1933], ["Sb", 0.875, 0.125, 0.1933], ["Sb", 0.625, 0.875, 0.1933], ["Sb", 0.875, 0.625, 0.1933], ["Ga", 0.0, 0.25, 0.1546], ["Ga", 0.25, 0.0, 0.1546], ["Ga", 0.0, 0.75, 0.1546], ["Ga", 0.25, 0.5, 0.1546], ["Ga", 0.5, 0.25, 0.1546], ["Ga", 0.75, 0.0, 0.1546], ["Ga", 0.5, 0.75, 0.1546], ["Ga", 0.75, 0.5, 0.1546], ["Sb", 0.125, 0.125, 0.116], ["Sb", 0.375, 0.375, 0.116], ["Sb", 0.125, 0.625, 0.116], ["Sb", 0.375, 0.875, 0.116], ["Sb", 0.625, 0.125, 0.116], ["Sb", 0.875, 0.375, 0.116], ["Sb", 0.625, 0.625, 0.116], ["Sb", 0.875, 0.875, 0.116], ["Ga", 0.9935, 0.0058, 0.0785], ["Ga", 0.2472, 0.2538, 0.077], ["Ga", 0.0009, 0.5007, 0.0746], ["Ga", 0.2514, 0.7469, 0.0764], ["Ga", 0.5001, 0.0016, 0.0756], ["Ga", 0.755, 0.2476, 0.0758], ["Ga", 0.5084, 0.4914, 0.0779], ["Ga", 0.7525, 0.7489, 0.0759], ["Sb", 0.1344, 0.3785, 0.0339], ["Sb", 0.372, 0.132, 0.0381], ["Sb", 0.1106, 0.8736, 0.0407], ["Sb", 0.3879, 0.6159, 0.0404], ["Sb", 0.6261, 0.3692, 0.0348], ["Sb", 0.869, 0.1145, 0.0376], ["Sb", 0.6383, 0.8808, 0.0348], ["Sb", 0.8682, 0.6209, 0.0339], ["Ga", 0.0201, 0.2239, 0.003], ["Ga", 0.2165, 0.0233, 0.0059], ["Ga", 0.9731, 0.7709, 0.997], ["Ga", 0.3, 0.468, 0.9976], ["Ga", 0.4838, 0.2573, 0.9937], ["Ga", 0.7437, 0.9396, 0.9768], ["Ga", 0.5351, 0.7225, 0.0016], ["Ga", 0.7244, 0.5124, 0.992], ["Ca", 0.0497, 0.403, 0.6084], ["O", 0.5301, 0.064, 0.5096], ["Ca", 0.2335, 0.1391, 0.6054], ["O", 0.3385, 0.5865, 0.4819], ["Ca", 0.8755, 0.5196, 0.6982], ["O", 0.7869, 0.8706, 0.8215], ["Ca", 0.8053, 0.4364, 0.5898], ["O", 0.1111, 0.1662, 0.4061], ["Ca", 0.4497, 0.0357, 0.5613], ["O", 0.185, 0.3037, 0.6252], ["O", 0.6109, 0.9899, 0.5873], ["O", 0.757, 0.1738, 0.4205], ["O", 0.0805, 0.485, 0.9126], ["Ca", 0.2204, 0.7293, 0.4849], ["O", 0.2266, 0.809, 0.7597], ["O", 0.0401, 0.9516, 0.5246], ["O", 0.2605, 0.724, 0.61], ["O", 0.2857, 0.5631, 0.9621], ["Ca", 0.9399, 0.2795, 0.8258], ["O", 0.4808, 0.7047, 0.5715], ["O", 0.5015, 0.0767, 0.427], ["O", 0.9146, 0.2851, 0.5981], ["Ca", 0.3273, 0.7441, 0.8651], ["Ca", 0.8141, 0.717, 0.8532], ["Ca", 0.0633, 0.3096, 0.9205], ["O", 0.0017, 0.2132, 0.4854], ["O", 0.7053, 0.6324, 0.8071], ["Ca", 0.3164, 0.4094, 0.6431], ["O", 0.9555, 0.2457, 0.9611], ["O", 0.555, 0.2906, 0.4698], ["O", 0.4113, 0.1846, 0.5932], ["Ca", 0.7878, 0.9145, 0.5949], ["O", 0.6286, 0.6243, 0.9753], ["Ca", 0.1556, 0.9236, 0.7226], ["O", 0.4351, 0.966, 0.9128], ["Ca", 0.9553, 0.9102, 0.8191], ["Ca", 0.9328, 0.2202, 0.4343], ["Ca", 0.573, 0.5963, 0.8505], ["Ca", 0.4197, 0.5507, 0.5348], ["O", 0.7706, 0.7081, 0.7083], ["Ca", 0.26, 0.3378, 0.5625], ["O", 0.0405, 0.6135, 0.7089], ["Ca", 0.0093, 0.0251, 0.5763], ["O", 0.5472, 0.1564, 0.9661], ["O", 0.9173, 0.0938, 0.8308], ["O", 0.6158, 0.635, 0.4095], ["Ca", 0.828, 0.0761, 0.6991], ["Ca", 0.9273, 0.0417, 0.4932], ["O", 0.3191, 0.4883, 0.5892], ["O", 0.4564, 0.9125, 0.7225], ["Ca", 0.2442, 0.9658, 0.9169], ["O", 0.4289, 0.6256, 0.8979], ["O", 0.194, 0.5695, 0.7763], ["Ca", 0.6048, 0.8689, 0.8257], ["Ca", 0.2491, 0.7526, 0.9686], ["O", 0.4527, 0.6501, 0.7386], ["Ca", 0.5084, 0.5949, 0.46], ["Ca", 0.9995, 0.261, 0.5413], ["Ca", 0.4013, 0.9789, 0.4693], ["O", 0.6244, 0.4409, 0.7167], ["Ca", 0.6941, 0.653, 0.6563], ["O", 0.7274, 0.2125, 0.9053], ["O", 0.8593, 0.4606, 0.7506], ["Ca", 0.791, 0.3807, 0.8972], ["O", 0.2746, 0.3159, 0.4253], ["O", 0.2754, 0.9439, 0.9711], ["O", 0.8126, 0.7865, 0.4218], ["O", 0.0561, 0.515, 0.4261], ["Ca", 0.9994, 0.5581, 0.5197], ["O", 0.8806, 0.3593, 0.4008], ["Ca", 0.6725, 0.3652, 0.6643], ["O", 0.4171, 0.9377, 0.6369], ["Ca", 0.5214, 0.0911, 0.6311], ["Ca", 0.5676, 0.018, 0.7561], ["Ca", 0.7454, 0.7317, 0.9324], ["O", 0.954, 0.7043, 0.4841], ["O", 0.4403, 0.3685, 0.5373], ["O", 0.6853, 0.3381, 0.5634], ["Ca", 0.2567, 0.5145, 0.4326], ["O", 0.6104, 0.8409, 0.7688], ["O", 0.5221, 0.7128, 0.6628], ["O", 0.301, 0.5607, 0.6761], ["Ca", 0.9626, 0.5625, 0.9467], ["O", 0.7611, 0.2877, 0.8018], ["Ca", 0.413, 0.8017, 0.7699], ["O", 0.6381, 0.8914, 0.9468], ["Ca", 0.757, 0.1797, 0.5915], ["O", 0.0136, 0.7671, 0.8498], ["O", 0.0581, 0.715, 0.9635], ["O", 0.2166, 0.6114, 0.8508], ["O", 0.5032, 0.4511, 0.6415], ["Ca", 0.761, 0.3057, 0.7403], ["O", 0.1354, 0.6865, 0.5348], ["Ca", 0.4793, 0.5398, 0.692], ["O", 0.4441, 0.7619, 0.9668], ["Ca", 0.5903, 0.779, 0.7171], ["Ca", 0.4114, 0.6175, 0.6188], ["Ca", 0.9762, 0.7935, 0.5377], ["O", 0.2958, 0.1212, 0.4862], ["O", 0.9474, 0.2839, 0.8813], ["O", 0.8615, 0.5833, 0.5585], ["O", 0.8561, 0.0435, 0.6364], ["O", 0.3689, 0.8892, 0.4132], ["O", 0.791, 0.4526, 0.9546], ["Ca", 0.1708, 0.2086, 0.4605], ["O", 0.9616, 0.0248, 0.4307], ["Ca", 0.8983, 0.6692, 0.6068], ["O", 0.7238, 0.107, 0.7436], ["Ca", 0.6183, 0.3917, 0.5143], ["O", 0.1933, 0.714, 0.4276], ["Ca", 0.992, 0.9234, 0.6502], ["Ca", 0.4589, 0.9633, 0.9693], ["O", 0.4448, 0.4811, 0.4198], ["O", 0.5016, 0.4616, 0.8097], ["Ca", 0.9659, 0.191, 0.645], ["Ca", 0.4336, 0.2217, 0.5046], ["Ca", 0.239, 0.578, 0.9081], ["Ca", 0.545, 0.8269, 0.6114], ["Ca", 0.1511, 0.6547, 0.6593], ["Ca", 0.0005, 0.6923, 0.4305], ["O", 0.3137, 0.8683, 0.5043], ["O", 0.0461, 0.5766, 0.6216], ["O", 0.1897, 0.8309, 0.6773], ["Ca", 0.0161, 0.5342, 0.7665], ["O", 0.6915, 0.4504, 0.858], ["Ca", 0.7562, 0.0952, 0.801], ["Ca", 0.3137, 0.7933, 0.5562], ["Ca", 0.036, 0.57, 0.8617], ["O", 0.1009, 0.0433, 0.6292], ["O", 0.8924, 0.6635, 0.9054], ["O", 0.7906, 0.0582, 0.9526], ["O", 0.5912, 0.5714, 0.5098], ["Ca", 0.129, 0.7252, 0.8015], ["O", 0.8449, 0.0745, 0.5505], ["Ca", 0.6147, 0.0755, 0.9197], ["Ca", 0.2379, 0.8994, 0.6236], ["Ca", 0.3354, 0.5485, 0.8106], ["O", 0.1441, 0.1704, 0.5572], ["Ca", 0.4665, 0.5558, 0.9479], ["Ca", 0.6353, 0.127, 0.4614], ["O", 0.7578, 0.9794, 0.4734], ["Ca", 0.794, 0.9767, 0.4178], ["O", 0.0898, 0.4244, 0.5523], ["O", 0.9756, 0.9462, 0.7071], ["O", 0.9686, 0.4714, 0.8206], ["Ca", 0.7917, 0.7874, 0.4789], ["Ca", 0.9723, 0.0266, 0.9608], ["O", 0.6305, 0.2309, 0.6299], ["Ca", 0.5242, 0.3347, 0.5931], ["O", 0.5854, 0.0477, 0.8119], ["Ca", 0.8908, 0.1125, 0.8872], ["Ca", 0.7742, 0.7605, 0.7751], ["Ca", 0.3823, 0.8295, 0.6799], ["O", 0.7676, 0.8215, 0.5344], ["Ca", 0.9464, 0.7666, 0.7204], ["Ca", 0.0329, 0.8025, 0.9064], ["O", 0.9607, 0.8439, 0.5968], ["Ca", 0.7955, 0.4738, 0.8068], ["O", 0.8696, 0.8497, 0.9711], ["O", 0.792, 0.5071, 0.6437], ["Ca", 0.1697, 0.5946, 0.5806], ["O", 0.4393, 0.7281, 0.8223], ["Ca", 0.604, 0.3223, 0.8307], ["Ca", 0.2422, 0.6397, 0.7291], ["Ca", 0.6923, 0.9872, 0.5286], ["O", 0.2852, 0.9652, 0.573], ["O", 0.2226, 0.7839, 0.9117], ["O", 0.8504, 0.2561, 0.6889], ["O", 0.6561, 0.7448, 0.8818], ["O", 0.0402, 0.9934, 0.9113], ["Ca", 0.7674, 0.2361, 0.962], ["Ca", 0.5118, 0.799, 0.9137], ["O", 0.1175, 0.1168, 0.9863], ["Ca", 0.6788, 0.6751, 0.5529], ["O", 0.9648, 0.7556, 0.7757], ["Ca", 0.5818, 0.5458, 0.7662], ["Ca", 0.4626, 0.2968, 0.4223], ["O", 0.409, 0.38, 0.9774], ["O", 0.7198, 0.7494, 0.6102], ["Ca", 0.2058, 0.0181, 0.5244]]}, "structure_after_r2scan": {"lattice_angstrom": [[12.272, 0.0, 0.0], [0.0, 12.272, 0.0], [0.0, 0.0, 39.679]], "sites_fractional": [["Ga", 0.0365, 0.0351, 0.3899], ["Ga", 0.2174, 0.2488, 0.3858], ["Ga", 0.9776, 0.4605, 0.3901], ["Ga", 0.268, 0.7851, 0.3946], ["Ga", 0.4572, 0.9879, 0.3902], ["Ga", 0.7703, 0.2612, 0.3839], ["Ga", 0.5211, 0.5344, 0.3864], ["Ga", 0.7218, 0.7175, 0.3889], ["Sb", 0.1184, 0.382, 0.3451], ["Sb", 0.3615, 0.1283, 0.349], ["Sb", 0.1281, 0.8809, 0.352], ["Sb", 0.3726, 0.6398, 0.3505], ["Sb", 0.622, 0.3769, 0.3505], ["Sb", 0.883, 0.1241, 0.3453], ["Sb", 0.6162, 0.8788, 0.3528], ["Sb", 0.8687, 0.6145, 0.3509], ["Ga", 0.0016, 0.2506, 0.3074], ["Ga", 0.2467, 0.9994, 0.3092], ["Ga", 0.9963, 0.7483, 0.3124], ["Ga", 0.2551, 0.5072, 0.3102], ["Ga", 0.4973, 0.2485, 0.3108], ["Ga", 0.747, 0.9969, 0.3107], ["Ga", 0.501, 0.7541, 0.3102], ["Ga", 0.7486, 0.4963, 0.3096], ["Sb", 0.125, 0.125, 0.2706], ["Sb", 0.375, 0.375, 0.2706], ["Sb", 0.125, 0.625, 0.2706], ["Sb", 0.375, 0.875, 0.2706], ["Sb", 0.625, 0.125, 0.2706], ["Sb", 0.875, 0.375, 0.2706], ["Sb", 0.625, 0.625, 0.2706], ["Sb", 0.875, 0.875, 0.2706], ["Ga", 0.0, 0.0, 0.232], ["Ga", 0.25, 0.25, 0.232], ["Ga", 0.0, 0.5, 0.232], ["Ga", 0.25, 0.75, 0.232], ["Ga", 0.5, 0.0, 0.232], ["Ga", 0.75, 0.25, 0.232], ["Ga", 0.5, 0.5, 0.232], ["Ga", 0.75, 0.75, 0.232], ["Sb", 0.125, 0.375, 0.1933], ["Sb", 0.375, 0.125, 0.1933], ["Sb", 0.125, 0.875, 0.1933], ["Sb", 0.375, 0.625, 0.1933], ["Sb", 0.625, 0.375, 0.1933], ["Sb", 0.875, 0.125, 0.1933], ["Sb", 0.625, 0.875, 0.1933], ["Sb", 0.875, 0.625, 0.1933], ["Ga", 0.0, 0.25, 0.1546], ["Ga", 0.25, 0.0, 0.1546], ["Ga", 0.0, 0.75, 0.1546], ["Ga", 0.25, 0.5, 0.1546], ["Ga", 0.5, 0.25, 0.1546], ["Ga", 0.75, 0.0, 0.1546], ["Ga", 0.5, 0.75, 0.1546], ["Ga", 0.75, 0.5, 0.1546], ["Sb", 0.125, 0.125, 0.116], ["Sb", 0.375, 0.375, 0.116], ["Sb", 0.125, 0.625, 0.116], ["Sb", 0.375, 0.875, 0.116], ["Sb", 0.625, 0.125, 0.116], ["Sb", 0.875, 0.375, 0.116], ["Sb", 0.625, 0.625, 0.116], ["Sb", 0.875, 0.875, 0.116], ["Ga", 0.9941, 0.0046, 0.0786], ["Ga", 0.2463, 0.2535, 0.0765], ["Ga", 0.0036, 0.4974, 0.0742], ["Ga", 0.2527, 0.7454, 0.0769], ["Ga", 0.5003, 0.001, 0.0758], ["Ga", 0.7567, 0.2464, 0.0759], ["Ga", 0.5084, 0.4912, 0.0784], ["Ga", 0.7529, 0.7488, 0.0766], ["Sb", 0.1317, 0.3718, 0.0312], ["Sb", 0.3705, 0.1287, 0.0379], ["Sb", 0.1123, 0.8711, 0.0414], ["Sb", 0.387, 0.6143, 0.0405], ["Sb", 0.6275, 0.3688, 0.0363], ["Sb", 0.8667, 0.1103, 0.0368], ["Sb", 0.6388, 0.8803, 0.0356], ["Sb", 0.8698, 0.6208, 0.0355], ["Ga", 0.0186, 0.2107, 0.9996], ["Ga", 0.2164, 0.0162, 0.005], ["Ga", 0.9744, 0.7697, 0.9983], ["Ga", 0.3028, 0.4644, 0.9976], ["Ga", 0.4876, 0.2563, 0.9958], ["Ga", 0.7443, 0.9414, 0.9773], ["Ga", 0.537, 0.7195, 0.0026], ["Ga", 0.728, 0.5116, 0.9947], ["Ca", 0.0495, 0.3697, 0.6064], ["O", 0.5241, 0.035, 0.505], ["Ca", 0.2247, 0.1146, 0.6017], ["O", 0.33, 0.5916, 0.4808], ["Ca", 0.8347, 0.4987, 0.6949], ["O", 0.8052, 0.8751, 0.828], ["Ca", 0.8054, 0.4231, 0.586], ["O", 0.1124, 0.158, 0.4062], ["Ca", 0.427, 0.9751, 0.5503], ["O", 0.2021, 0.2865, 0.6185], ["O", 0.5936, 0.9651, 0.581], ["O", 0.7556, 0.1651, 0.4198], ["O", 0.0863, 0.4877, 0.9132], ["Ca", 0.2147, 0.7323, 0.4843], ["O", 0.2308, 0.7976, 0.7631], ["O", 0.0317, 0.9326, 0.5232], ["O", 0.2244, 0.7076, 0.6109], ["O", 0.2895, 0.5574, 0.9615], ["Ca", 0.9302, 0.2837, 0.8281], ["O", 0.4445, 0.7054, 0.5724], ["O", 0.491, 0.0778, 0.4254], ["O", 0.9017, 0.2665, 0.5962], ["Ca", 0.3282, 0.7295, 0.8624], ["Ca", 0.8197, 0.7105, 0.8575], ["Ca", 0.06, 0.3145, 0.9212], ["O", 0.0006, 0.1984, 0.4839], ["O", 0.7189, 0.642, 0.8116], ["Ca", 0.3158, 0.398, 0.6408], ["O", 0.9524, 0.2269, 0.9572], ["O", 0.5498, 0.2715, 0.4734], ["O", 0.3995, 0.16, 0.5743], ["Ca", 0.7699, 0.8942, 0.5923], ["O", 0.6323, 0.622, 0.9771], ["Ca", 0.1159, 0.8785, 0.7268], ["O", 0.4384, 0.9695, 0.9152], ["Ca", 0.964, 0.9345, 0.8467], ["Ca", 0.9336, 0.2082, 0.4328], ["Ca", 0.575, 0.5967, 0.8504], ["Ca", 0.4076, 0.5537, 0.534], ["O", 0.7424, 0.6694, 0.6967], ["Ca", 0.2567, 0.3229, 0.5607], ["O", 0.0015, 0.5872, 0.7006], ["Ca", 0.9982, 0.01, 0.5747], ["O", 0.5583, 0.1588, 0.9684], ["O", 0.9096, 0.1058, 0.8391], ["O", 0.6119, 0.635, 0.4091], ["Ca", 0.8086, 0.0574, 0.7007], ["Ca", 0.9227, 0.0265, 0.4912], ["O", 0.3084, 0.4789, 0.5881], ["O", 0.4664, 0.9, 0.7241], ["Ca", 0.2571, 0.9561, 0.9168], ["O", 0.4343, 0.6204, 0.8978], ["O", 0.1897, 0.5574, 0.771], ["Ca", 0.616, 0.8489, 0.8264], ["Ca", 0.2529, 0.744, 0.9685], ["O", 0.4502, 0.6352, 0.7401], ["Ca", 0.4982, 0.6082, 0.4593], ["Ca", 0.985, 0.245, 0.5388], ["Ca", 0.3911, 0.9793, 0.4671], ["O", 0.6135, 0.4216, 0.7138], ["Ca", 0.6532, 0.6137, 0.6474], ["O", 0.7147, 0.2236, 0.9077], ["O", 0.8298, 0.4589, 0.7506], ["Ca", 0.7825, 0.3933, 0.901], ["O", 0.2675, 0.316, 0.425], ["O", 0.2781, 0.9352, 0.971], ["O", 0.8136, 0.7786, 0.4203], ["O", 0.0529, 0.5135, 0.4261], ["Ca", 0.9941, 0.5455, 0.5162], ["O", 0.8787, 0.354, 0.4019], ["Ca", 0.6592, 0.3393, 0.6614], ["O", 0.397, 0.9345, 0.6349], ["Ca", 0.4999, 0.0786, 0.6169], ["Ca", 0.5768, 0.0008, 0.7579], ["Ca", 0.7453, 0.7311, 0.9355], ["O", 0.9451, 0.6922, 0.483], ["O", 0.4364, 0.3729, 0.5358], ["O", 0.6775, 0.3328, 0.5591], ["Ca", 0.2519, 0.5142, 0.4325], ["O", 0.633, 0.8265, 0.7668], ["O", 0.4983, 0.707, 0.6621], ["O", 0.2893, 0.5405, 0.6757], ["Ca", 0.9669, 0.559, 0.9493], ["O", 0.7557, 0.2838, 0.8035], ["Ca", 0.4179, 0.7944, 0.7705], ["O", 0.6365, 0.8897, 0.9487], ["Ca", 0.7411, 0.1709, 0.5856], ["O", 0.0185, 0.7482, 0.8504], ["O", 0.0614, 0.7147, 0.9648], ["O", 0.2267, 0.5901, 0.8485], ["O", 0.5006, 0.4542, 0.6391], ["Ca", 0.7463, 0.2926, 0.742], ["O", 0.1278, 0.672, 0.5332], ["Ca", 0.4682, 0.5268, 0.692], ["O", 0.4477, 0.7553, 0.9667], ["Ca", 0.592, 0.7617, 0.7154], ["Ca", 0.3823, 0.6155, 0.6198], ["Ca", 0.9618, 0.7756, 0.5375], ["O", 0.2943, 0.1213, 0.4889], ["O", 0.9382, 0.3043, 0.8834], ["O", 0.8578, 0.5783, 0.5563], ["O", 0.8298, 0.0253, 0.6344], ["O", 0.3679, 0.8841, 0.4121], ["O", 0.7954, 0.4495, 0.958], ["Ca", 0.1718, 0.208, 0.4614], ["O", 0.9615, 0.0132, 0.4294], ["Ca", 0.885, 0.648, 0.6085], ["O", 0.7267, 0.0981, 0.7475], ["Ca", 0.6055, 0.3939, 0.5107], ["O", 0.1901, 0.7143, 0.4273], ["Ca", 0.9647, 0.9115, 0.6479], ["Ca", 0.4625, 0.9566, 0.9718], ["O", 0.4453, 0.478, 0.4223], ["O", 0.5101, 0.4615, 0.8072], ["Ca", 0.9317, 0.1714, 0.6436], ["Ca", 0.4394, 0.2005, 0.5144], ["Ca", 0.2501, 0.566, 0.9071], ["Ca", 0.5274, 0.8144, 0.6106], ["Ca", 0.1302, 0.6264, 0.6594], ["Ca", 0.9966, 0.6893, 0.4297], ["O", 0.3129, 0.8706, 0.5073], ["O", 0.0298, 0.5426, 0.6196], ["O", 0.189, 0.8003, 0.6831], ["Ca", 0.005, 0.5263, 0.7584], ["O", 0.6921, 0.4534, 0.8586], ["Ca", 0.758, 0.0846, 0.8055], ["Ca", 0.2723, 0.7769, 0.5579], ["Ca", 0.0456, 0.5518, 0.8594], ["O", 0.0809, 0.0309, 0.6293], ["O", 0.8907, 0.6586, 0.9095], ["O", 0.7895, 0.055, 0.95], ["O", 0.5816, 0.5768, 0.5083], ["Ca", 0.117, 0.7072, 0.7989], ["O", 0.8361, 0.0666, 0.547], ["Ca", 0.6085, 0.0756, 0.9206], ["Ca", 0.2153, 0.8817, 0.6267], ["Ca", 0.3388, 0.5404, 0.804], ["O", 0.1211, 0.1515, 0.5573], ["Ca", 0.4713, 0.5559, 0.9494], ["Ca", 0.6292, 0.115, 0.4597], ["O", 0.7544, 0.9662, 0.471], ["Ca", 0.7941, 0.967, 0.4162], ["O", 0.0789, 0.4074, 0.5501], ["O", 0.9436, 0.9165, 0.7045], ["O", 0.9713, 0.4665, 0.8167], ["Ca", 0.7842, 0.7748, 0.4767], ["Ca", 0.971, 0.0132, 0.9566], ["O", 0.6063, 0.2188, 0.623], ["Ca", 0.516, 0.3359, 0.5882], ["O", 0.5891, 0.0237, 0.8134], ["Ca", 0.8726, 0.137, 0.8941], ["Ca", 0.8005, 0.771, 0.7819], ["Ca", 0.3773, 0.8386, 0.6815], ["O", 0.7651, 0.8112, 0.5327], ["Ca", 0.9069, 0.7342, 0.7123], ["Ca", 0.0414, 0.7798, 0.908], ["O", 0.9424, 0.8247, 0.597], ["Ca", 0.7954, 0.4768, 0.8072], ["O", 0.8707, 0.8506, 0.9727], ["O", 0.7707, 0.4802, 0.6386], ["Ca", 0.1504, 0.5713, 0.5791], ["O", 0.4513, 0.729, 0.823], ["Ca", 0.6055, 0.3256, 0.8322], ["Ca", 0.2527, 0.6401, 0.7272], ["Ca", 0.6858, 0.9736, 0.5255], ["O", 0.2512, 0.9468, 0.5744], ["O", 0.2322, 0.776, 0.9108], ["O", 0.8219, 0.238, 0.6874], ["O", 0.6583, 0.7425, 0.8841], ["O", 0.0203, 0.9689, 0.904], ["Ca", 0.7567, 0.2317, 0.9645], ["Ca", 0.5117, 0.7979, 0.9136], ["O", 0.1154, 0.1032, 0.9831], ["Ca", 0.6815, 0.6637, 0.5505], ["O", 0.9711, 0.7181, 0.7645], ["Ca", 0.596, 0.5359, 0.7625], ["Ca", 0.4531, 0.2904, 0.4276], ["O", 0.4143, 0.3784, 0.9783], ["O", 0.6995, 0.7273, 0.6061], ["Ca", 0.1915, 0.0132, 0.524]]}, "definitions": "The barrier for holes is the channel's valence edge less the insulator's, and that for electrons is the insulator's conduction edge less the channel's. By our own rule, the glass's valence edge passes over one filled level for every 20 anions, which in oxides usually puts it 0.2 to 0.7 eV under the highest, and with nitrogen can put it further. Its conduction edge passes over up to as many empty levels that are spread over fewer than ten atoms.", "run_times": ["r²SCAN and HSE06 on the channel's crystal in our DFT code (8 atoms): 64 s on 16 vCPUs (AMD EPYC).", "melt, quench and vibrations of the glass with PET-MAD, 6 runs (112 atoms): 1,870 to 2,284 s each on 4 vCPUs (AMD EPYC).", "r²SCAN relaxation of the glass in our DFT code, 6 runs (112 atoms): 133 to 741 s each on 16 vCPUs (AMD EPYC).", "levels of the glass in our DFT code, once with HSE06 and twice with dielectric-dependent PBE0, 6 runs (112 atoms): 326 to 710 s each on 16 vCPUs (AMD EPYC, Intel Xeon).", "melt and quench of the insulator on the channel with PET-MAD, 10 runs (268 atoms): 1,091 to 1,712 s each on 16 vCPUs (AMD EPYC).", "r²SCAN relaxation of the stack in our DFT code, 10 runs (268 atoms): 513 to 1,572 s each on 16 vCPUs (AMD EPYC, Intel Xeon)."]}